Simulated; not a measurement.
{"formula": "SrYAl", "space_group": "Cmcm", "property": "electric field gradients and quadrupole couplings", "method": {"name": "r²SCAN", "program": "dft", "known_error": "These runs use the DFT code's usual PAW data, as the ground state did."}, "notes": ["The gradients are for atoms at rest. Vzz is the tensor's principal value of largest size. A coupling is the size of eQVzz/h, for the isotope's tabulated quadrupole moment Q (Stone, IAEA, INDC(NDS)-0833, 2021).", "The gradients are those of the magnetic state, whose order, uneven filling of the orbitals or slight distortion can give a site a gradient or an asymmetry that the structure's symmetry forbids. Where it makes a site's atoms differ, the largest is given. An NQR line leaves out the hyperfine field of that order, which would split it.", "The remaining notes are on the crystal's structure and ground state.", "r²SCAN can give a metal moments that are too large, or that the real one lacks, and can choose the wrong order."], "caution": "Some of these results are doubtful; see the notes after them.", "values": {"sites": {"Sr": {"Vzz_1e21_V_per_m2": -4.04, "asymmetry": 0.38, "isotope": "87Sr", "quadrupole_coupling_size_MHz": 29.8, "highest_NQR_line_MHz": 4.91}, "Y": {"Vzz_1e21_V_per_m2": 5.63, "asymmetry": 0.21}, "Al": {"Vzz_1e21_V_per_m2": -1.21, "asymmetry": 0.4, "Vzz_axis": "along a", "isotope": "27Al", "quadrupole_coupling_size_MHz": 4.3, "highest_NQR_line_MHz": 1.25}}}, "structure": {"cell": {"a": 4.415, "b": 23.007, "c": 4.21}, "sites": [["Sr", "4c", 0, 0.1823, 0.25], ["Y", "4c", 0, 0.4364, 0.25], ["Al", "4c", 0, 0.0354, 0.25]], "relaxed_in": "r²SCAN", "starting_structure": "a calculated one from the Alexandria database"}, "ground_state": {"method": "r²SCAN", "program": "dft", "energy_above_hull_meV_per_atom": null, "magnetic_order": "ferromagnetic", "kind_of_order_is_decided_in_this_method": false}, "notes_on_the_results": {"notes": ["At Sr and Y, a coarser mesh of k-points may change the gradient by up to a quarter, or by 0.04 × 10²¹ V/m² where it is small.", "The remaining notes are on the crystal's structure and ground state.", "The magnetic order is undecided, since the lowest states are too close to rank with confidence.", "We don't give the energy above the hull, which is in doubt."]}, "run_times": {"this_property": ["r²SCAN single point with electric field gradients (6 atoms, 1,980 k-points, spin-polarised): 1.8 min on 16 vCPUs (Intel Xeon).", "r²SCAN single point with electric field gradients on a coarser k-mesh as a check (6 atoms, 880 k-points, spin-polarised): 5.4 min on 4 vCPUs (Intel Xeon).", "Together these used 50 vCPU-minutes."]}}